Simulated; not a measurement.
{"formula": "InAl2P3", "space_group": "Cc", "property": "electronic permittivity and Born charges", "method": {"name": "HSE06 perturbation theory, with the ions held, on the structure from r²SCAN", "program": "dft", "known_error": "In our tests of HSE06 on 19 crystals without moments, the electronic permittivity was typically 2% from the measured one, and at worst 35% too low."}, "notes": ["The indices and the reflectance, at normal incidence, hold well below the gap and above the vibrations, and the polarisability is by Clausius and Mossotti's relation. A single permittivity is a mean over directions, and the single index and the reflectance follow from the mean electronic permittivity. The principal indices are listed lowest first, and the birefringence is their spread.", "Tensors have x along a and y in the plane of a and b, and a Born tensor is that of the atom at its site's listed position, with a row for each direction of the field. An element's sites are numbered in the structure's order.", "The structure's stability wasn't tested in HSE06.", "The remaining notes are on the crystal's structure and ground state.", "The gap in r²SCAN is typically 20 to 30% too narrow, by our tests."], "structure": {"cell": {"a": 6.87, "b": 11.917, "c": 6.865, "beta": 109.34}, "sites": [["In", "4a", 0, 0.0863, 0], ["Al", "4a", 0.0002, 0.4172, 1], ["Al", "4a", 0.0006, 0.2535, 0.5005], ["P", "4a", 0.1067, 0.4179, 0.3673], ["P", "4a", 0.1331, 0.2609, 0.869], ["P", "4a", 0.137, 0.093, 0.3906]], "relaxed_in": "r²SCAN", "starting_structure": "a calculated one from the Alexandria database"}, "values": {"electronic_permittivity": 7.81, "refractive_index": 2.79, "principal_refractive_indices": [2.783, 2.796, 2.803], "birefringence": 0.02, "reflectance_below_the_gap": 0.224, "electronic_polarisability_Å3_per_formula_unit": 22.0, "electronic_permittivity_tensor": [[7.81, 0, 0.06], [0, 7.82, 0], [0.06, 0, 7.79]], "born_charges_e": [{"site": "In", "mean": 2.47, "tensor": [[2.46, -0.02, 0.02], [-0.02, 2.49, -0.11], [-0.01, 0.12, 2.46]]}, {"site": "Al1", "mean": 2.28, "tensor": [[2.31, 0.19, -0.03], [-0.18, 2.27, -0.03], [0, 0.03, 2.27]]}, {"site": "Al2", "mean": 2.3, "tensor": [[2.29, 0.15, 0.02], [-0.21, 2.31, -0.12], [0.02, 0.17, 2.3]]}, {"site": "P1", "mean": -2.35, "tensor": [[-2.24, 0, 0.07], [0.02, -2.42, 0], [0.04, 0.02, -2.38]]}, {"site": "P2", "mean": -2.34, "tensor": [[-2.36, 0.1, -0.04], [0.12, -2.27, -0.04], [-0.02, -0.03, -2.38]]}, {"site": "P3", "mean": -2.37, "tensor": [[-2.46, 0.1, -0.05], [0.11, -2.37, -0.09], [-0.04, -0.06, -2.27]]}]}, "ground_state": {"method": "r²SCAN", "program": "dft", "energy_above_hull_meV_per_atom": 3, "magnetic_order": "none"}, "notes_on_the_results": {"notes": ["The field's k-mesh was a little too coarse. So the response is corrected by two thirds of the change that r²SCAN shows from that mesh to a converged one, since HSE06's electronic permittivity changed by about that share in our tests. Uncorrected, its mean is 7.71."]}, "run_times": {"this_property": ["HSE06 single point (12 atoms, 3×3×3 k-mesh): 1.9 min on 16 vCPUs (Intel Xeon).", "HSE06 DFPT permittivity and Born charges with their ground state, 2 runs (12 atoms): 7.8 min (3×3×3 k-mesh) and 13 min (4×4×4 k-mesh) on 16 vCPUs (AMD EPYC).", "r²SCAN DFPT permittivity and Born charges with their ground state, 3 runs (12 atoms): from 28 s (3×3×3 k-mesh) to 3.4 min (4×4×4 k-mesh, 6×6×6 k-mesh for the field's response in a reduced basis) on 16 vCPUs, summing to 4.6 min.", "Together these used 7.2 vCPU-hours."]}}